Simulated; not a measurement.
{"formula": "V2NiPd6", "space_group": "Fmmm", "property": "relaxed structure and formation energy", "method": {"name": "r²SCAN", "program": "dft", "known_error": "On magnetic metals in our tests, it missed measured formation enthalpies by 0.08 eV per atom and volumes by 2% on average. Its competing phases and elements may have used any of our builds. Put on one zero, their energies agreed within 0.13 meV per atom in nine of ten, but about one magnetic run in fifty ended in another state."}, "notes": ["A learned potential took the relaxation's first steps, and DFT finished it. No distortion of lower symmetry was looked for, except any that an order of spins or orbitals brings, so the crystal may be unstable against one.", "The hull is built from a list of measured and predicted phases of these elements, in the same method. Most of those were relaxed by a learned potential and then loosely by DFT, which in a few left the potential's cell as it was.", "In our tests the cohesive energies of 22 transition metals missed by 0.4 eV per atom on average, and a compound carries its elements' errors in proportion.", "The states at the Fermi level are averaged over about 0.1 eV.", "A label such as Pd1 counts that element's sites, in the structure's order.", "The formation energy is relative to bcc V, ferromagnetic fcc Ni and fcc Pd (ferromagnetic in r²SCAN, unlike the real metal; the moments lower that metal by about 10 meV per Pd atom).", "Our list of phases has no other structure of this formula, so none was compared.", "r²SCAN can give a metal moments that are too large, or that the real one lacks, and can choose the wrong order."], "caution": "Some of these results are doubtful; see the notes after them.", "values": {"formation_energy_eV_per_atom": -0.243, "energy_above_hull_meV_per_atom": 9, "cohesive_energy_eV_per_atom": 4.53, "band_gap_eV": 0.0, "states_at_fermi_level_per_eV_per_atom": 0.7, "unenhanced_sommerfeld_coefficient_mJ_per_K2_per_mol_of_atoms": 1.64, "density_g_per_cm3": 10.46, "volume_Å3_per_atom": 14.1, "magnetic_order": "ferrimagnetic", "kind_of_order_is_decided_in_this_method": false, "net_moment_μB_per_formula_unit": 2.75, "dimensions_of_bonding": 3, "is_polar": false, "nearest_neighbours_Å": {"V–Pd": 2.57, "Ni–Pd": 2.61}, "neighbours": {"V": "8 Pd (2 at 2.57, 4 at 2.62 and 2 at 2.67 Å), 2 Ni at 2.68 Å and 2 V at 2.88 Å [cuboctahedron]", "Ni": "8 Pd (4 at 2.61 and 4 at 2.65 Å) and 4 V at 2.68 Å [cuboctahedron]", "Pd1": "2 V at 2.57 Å, 2 Ni at 2.65 Å and 8 Pd (4 at 2.75, 2 at 2.81 and 2 at 2.84 Å) [cuboctahedron]", "Pd2": "1 Ni at 2.61 Å, 3 V (2 at 2.62 and 1 at 2.67 Å) and 8 Pd at 2.73 to 2.88 Å [cuboctahedron]"}, "shortest_distances_of_other_pairs_Å": {"Ni–Ni": 3.89}, "lowest_mixture_of_other_formulas": [{"formula": "VPd3", "space_group": "I4/mmm", "share_of_atoms": 0.518, "formation_energy_eV_per_atom": -0.278, "structure_is_from": "the Materials Project"}, {"formula": "VPd5", "space_group": "Cmmm", "share_of_atoms": 0.333, "formation_energy_eV_per_atom": -0.224, "structure_is_from": "Alexandria"}, {"formula": "VNi3", "space_group": "I4/mmm", "share_of_atoms": 0.148, "formation_energy_eV_per_atom": -0.223, "structure_is_from": "the Materials Project"}], "energy_above_that_mixture_meV_per_atom": 9}, "structure": {"cell": {"a": 3.894, "b": 11.24, "c": 11.597}, "sites": [["V", "8i", 0, 0, 0.3418], ["Ni", "4a", 0, 0, 0], ["Pd", "8h", 0, 0.3402, 0], ["Pd", "16m", 0, 0.1553, 0.1674]], "relaxed_in": "r²SCAN", "before_relaxation": {"source": "a calculated one from the Alexandria database", "space_group": "Fmmm", "cell": {"a": 3.924, "b": 11.329, "c": 11.732}, "sites": [["V", "8i", 0, 0, 0.3431], ["Ni", "4a", 0, 0, 0], ["Pd", "8h", 0, 0.3401, 0], ["Pd", "16m", 0, 0.1543, 0.1681]]}}, "notes_on_the_results": {"notes": ["The magnetic order is undecided, since the lowest states are too close to rank with confidence."]}, "run_times": {"relaxation_and_ground_state": ["The learned potential PET-OMat, first guess at the structure, which DFT may not use (9 atoms): 9 s on 4 vCPUs (AMD EPYC).", "r²SCAN single point, 6 runs (9 atoms): from 9 s (81 k-points, spin-polarised) to 29 s (375 k-points, spin-polarised, light settings) on 4 vCPUs (AMD EPYC), summing to 1.8 min.", "r²SCAN single point, 11 runs (spin-polarised): from 12 s (9 atoms, 648 k-points) to 46 s (36 atoms, 96 k-points, light settings) on 16 vCPUs (AMD EPYC), summing to 4.3 min.", "r²SCAN relaxation (9 atoms, 375 k-points, spin-polarised, 5 steps): 20 s on 16 vCPUs (AMD EPYC).", "r²SCAN single point (9 atoms, 375 k-points, spin-polarised, light settings): 66 s on 4 vCPUs (AMD EPYC).", "r²SCAN single point with band energies (9 atoms, 648 k-points, bands at 259 k-points, spin-polarised): 27 s on 16 vCPUs (AMD EPYC).", "Together these used 94 vCPU-minutes."]}}